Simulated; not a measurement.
{"formula": "SbTe2", "space_group": "Cmce", "property": "Bader charges", "method": {"name": "r²SCAN+rVV10, with Bader's analysis of the density", "program": "our DFT code", "known_error": "In our tests on over 100 crystals, our DFT code's and VASP's mean charges of an element differed by 0.01 e in the median, and by about 0.3 e at most, in perchlorates, where our DFT code's match a calculation with all the electrons."}, "notes": ["A Bader charge is not an oxidation state: in a salt it's usually smaller, and in an alloy it also counts how the atoms share the space.", "Our own script averages the atoms' charges, and gives any maximum of the density on a bond between two like atoms of a non-metal or metalloid to those atoms.", "Electrons between the atoms, as in an electride, count as an atom's unless the density has a maximum there.", "The values leave out spin–orbit coupling."], "values": {"mean_charges_e": {"Sb": 0.54, "Te": -0.27}, "mean_basin_volumes_Å3": {"Sb": 25.0, "Te": 34.7}}, "structure": {"cell": {"a": 4.493, "b": 6.891, "c": 12.194}, "sites": [["Sb", "4a", 0, 0, 0], ["Te", "8f", 0, 0.1434, 0.3529]], "relaxed_in": "r²SCAN+rVV10", "starting_structure": "a calculated one from the Alexandria database"}, "ground_state": {"method": "r²SCAN+rVV10", "program": "our DFT code", "energy_above_hull_meV_per_atom": 68, "magnetic_order": "none"}, "run_times": {"this_property": ["Our DFT code, r²SCAN+rVV10 single point with Bader charges (6 atoms, 484 k-points): 26 s on 4 vCPUs (AMD EPYC)."]}}